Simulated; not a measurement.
{"formula": "CaCu(SeO3)2", "space_group": "C2/c", "property": "phonon spectrum", "method": {"name": "harmonic phonons by finite displacements in r²SCAN", "program": "The DFT code for the forces and phonopy 4.13 for the interpolation, with our own scripts for the force constants and sums", "known_error": "In our tests of r²SCAN on magnetic insulators, mostly with a U, the highest optical frequency at Γ, without any longitudinal shift, was typically 1% from the measured one and at worst 35% (17 crystals), and the entropy, which lacks the spins' part, up to 22% too low (4)."}, "notes": ["The force constants are from frozen waves at 8 distinct wavevectors, on a superlattice that is at least 9 Å across.", "Its magnetic state has less symmetry than its space group, as has any distortion that comes with it, which can split modes, and where it makes two kinds of one named point, the softer is listed.", "The LO–TO splitting is from Born charges and ε∞ found by perturbation theory with PBEsol+U, on the crystal as relaxed in PBEsol+U, with a U of 7 eV on Cu, so the longitudinal modes and the highest frequency are less sure than the rest.", "On a superlattice under 10 Å across the displacements may be off by 5% or more, since it has few of the long waves on which they rest.", "The sums over the modes are given whether or not the crystal survives to each temperature, and leave out anharmonicity, thermal expansion and the spins' part.", "An instability between the calculated wavevectors could be missed, as could a weak one to a uniform strain.", "The Debye temperature is that of a Debye spectrum with the same mean frequency, and can lie far from the usual one, which rests on the sound waves.", "The dispersion's lines are in the reciprocal axes of the conventional cell, and run from Γ up to the wave that doubles the primitive cell. A point with * is interpolated, which is least sure for the lowest branches, and can make a real mode imaginary. At ζ = 0 the longitudinal modes have their shift for that direction. On a superlattice under 10 Å across, a low mode with * can be off by half or more, as one was in our test of HfVGe. The moments make some equivalent directions unlike. Each line is only one of those, and its indices don't say which.", "Wavevectors q are in the reciprocal axes of the conventional cell.", "The remaining notes are on the crystal's structure and ground state.", "r²SCAN binds monovalent Cu in oxides too weakly against divalent Cu and the metal, by about 0.1 eV for each Cu atom in our test against measurement. So it makes Cu₂O unstable against CuO and Cu, though the real one is stable.", "r²SCAN can choose the wrong magnetic order, or give one to a crystal that really has none."], "caution": "The crystal's structure or ground state is in some doubt; see the notes after the results.", "structure": {"cell": {"a": 7.808, "b": 5.124, "c": 14.175, "beta": 89.73}, "sites": [["Ca", "4e", 0, 0.0669, 0.25], ["Cu", "4a", 0, 0, 0], ["Se", "8f", 0.148, 0.4989, 0.0974], ["O", "8f", 0.0483, 0.2039, 0.6114], ["O", "8f", 0.0272, 0.2926, 0.4135], ["O", "8f", 0.2041, 0.428, 0.2076]], "relaxed_in": "r²SCAN", "starting_structure": "a calculated one from the Open Quantum Materials Database"}, "values": {"has_imaginary_modes": false, "highest_frequency_cm-1": 871, "optical_frequencies_at_gamma_cm-1": [50, 59, 73, 79, 90, 91, 115, 125, 127, 129, 129, 150, 154, 156, 168, 170, 178, 182, 186, 196, 205, 224, 225, 234, 254, 259, 262, 281, 283, 284, 295, 306, 318, 381, 382, 383, 387, 430, 433, 491, 492, 524, 525, 531, 555, 640, 640, 640, 646, 722, 741, 742, 743, 834, 864, 864, 869], "frequencies_at_zone_boundary_cm-1": {"q = (0, 0, 1/2)": [27, 27, 40, 40, 57, 57, 79, 79, 108, 108, 118, 118, 138, 138, 152, 152, 160, 160, 175, 175, 183, 183, 202, 202, 228, 228, 257, 257, 262, 262, 284, 284, 290, 290, 314, 314, 382, 382, 387, 387, 432, 432, 491, 491, 524, 524, 555, 555, 640, 640, 646, 646, 740, 740, 743, 743, 864, 864, 869, 869], "q = (1, 0, 0)": [51, 56, 71, 80, 96, 103, 106, 113, 127, 132, 135, 136, 146, 146, 150, 150, 163, 164, 166, 176, 179, 184, 192, 193, 206, 222, 225, 235, 247, 249, 274, 279, 286, 288, 303, 308, 382, 383, 392, 405, 435, 443, 500, 500, 514, 529, 541, 555, 650, 651, 655, 657, 746, 760, 768, 773, 836, 836, 850, 852], "q = (1, 0, 1/2)": [54, 54, 75, 75, 98, 98, 114, 114, 124, 124, 134, 134, 149, 149, 154, 154, 162, 162, 168, 168, 181, 181, 190, 190, 218, 218, 228, 228, 250, 250, 274, 274, 287, 287, 307, 307, 382, 382, 398, 398, 440, 440, 500, 500, 520, 520, 550, 550, 650, 650, 656, 656, 752, 752, 772, 772, 836, 836, 851, 851], "q = (1/2, 1/2, 0)": [62, 73, 76, 86, 95, 106, 108, 109, 115, 121, 124, 125, 127, 150, 154, 167, 168, 187, 189, 192, 196, 206, 215, 215, 222, 226, 231, 232, 238, 251, 258, 262, 272, 283, 292, 297, 368, 373, 396, 403, 471, 483, 490, 492, 496, 508, 529, 537, 660, 685, 686, 721, 728, 746, 747, 776, 840, 844, 845, 851], "q = (1/2, 1/2, 1/2)": [67, 67, 77, 84, 102, 104, 106, 111, 116, 117, 122, 123, 133, 138, 164, 168, 175, 175, 187, 190, 204, 205, 218, 218, 221, 222, 231, 232, 236, 252, 258, 262, 273, 282, 294, 295, 369, 372, 398, 401, 473, 483, 488, 492, 497, 507, 533, 535, 660, 683, 687, 721, 729, 739, 756, 773, 840, 843, 846, 850]}, "dispersion_cm-1": {"(ζ, 0, 0)": {"ζ = 0": [0, 0, 0, 50, 59, 73, 79, 91, 91, 115, 125, 127, 129, 129, 150, 156, 159, 168, 170, 182, 186, 196, 203, 205, 225, 228, 234, 254, 259, 265, 281, 283, 284, 295, 318, 325, 381, 382, 384, 387, 430, 433, 491, 500, 524, 525, 535, 555, 640, 640, 646, 650, 741, 742, 743, 772, 836, 864, 864, 869], "ζ = 1/2*": [33, 48, 62, 70, 76, 79, 91, 108, 108, 117, 117, 119, 135, 142, 154, 156, 162, 172, 174, 182, 186, 186, 195, 197, 222, 225, 225, 233, 254, 261, 275, 276, 286, 292, 313, 315, 380, 381, 390, 397, 436, 436, 496, 500, 516, 527, 539, 561, 640, 644, 654, 654, 736, 751, 767, 771, 836, 847, 857, 860], "ζ = 1": [51, 56, 71, 80, 96, 103, 106, 113, 127, 132, 135, 136, 146, 146, 150, 150, 163, 164, 166, 176, 179, 184, 192, 193, 206, 222, 225, 235, 247, 249, 274, 279, 286, 288, 303, 308, 382, 383, 392, 405, 435, 443, 500, 500, 514, 529, 541, 555, 650, 651, 655, 657, 746, 760, 768, 773, 836, 836, 850, 852]}, "(0, ζ, 0)": {"ζ = 0": [0, 0, 0, 50, 59, 73, 79, 91, 91, 115, 125, 127, 129, 130, 153, 154, 156, 168, 178, 178, 182, 186, 197, 206, 224, 225, 236, 254, 259, 262, 283, 284, 295, 302, 306, 318, 381, 382, 383, 405, 430, 433, 491, 492, 524, 525, 531, 555, 640, 640, 640, 722, 725, 742, 743, 780, 834, 864, 865, 869], "ζ = 1/2*": [62, 74, 83, 92, 93, 99, 107, 107, 115, 120, 121, 127, 127, 151, 154, 178, 180, 181, 186, 190, 193, 206, 216, 217, 217, 226, 229, 236, 237, 245, 253, 258, 279, 285, 293, 293, 366, 374, 395, 404, 473, 484, 487, 495, 496, 507, 530, 537, 672, 673, 704, 706, 729, 742, 752, 774, 839, 844, 848, 849], "ζ = 1": [51, 56, 71, 80, 96, 103, 106, 113, 127, 132, 135, 136, 146, 146, 150, 150, 163, 164, 166, 176, 179, 184, 192, 193, 206, 222, 225, 235, 247, 249, 274, 279, 286, 288, 303, 308, 382, 383, 392, 405, 435, 443, 500, 500, 514, 529, 541, 555, 650, 651, 655, 657, 746, 760, 768, 773, 836, 836, 850, 852]}, "(0, 0, ζ)": {"ζ = 0": [0, 0, 0, 50, 59, 73, 79, 91, 91, 115, 125, 127, 129, 129, 150, 154, 156, 168, 170, 178, 182, 186, 197, 205, 225, 234, 254, 256, 259, 269, 281, 283, 284, 297, 309, 318, 381, 382, 387, 388, 430, 433, 491, 492, 524, 525, 554, 555, 640, 640, 646, 646, 739, 741, 742, 743, 864, 864, 867, 869], "ζ = 1/4*": [14, 20, 30, 41, 59, 67, 81, 85, 95, 115, 120, 122, 134, 135, 152, 153, 155, 166, 171, 179, 181, 185, 198, 204, 226, 232, 256, 257, 259, 267, 283, 284, 284, 295, 311, 317, 381, 382, 387, 388, 430, 433, 491, 492, 524, 525, 555, 555, 640, 640, 646, 646, 740, 741, 742, 743, 864, 864, 868, 869], "ζ = 1/2": [27, 27, 40, 40, 57, 57, 79, 79, 108, 108, 118, 118, 138, 138, 152, 152, 160, 160, 175, 175, 183, 183, 202, 202, 228, 228, 257, 257, 262, 262, 284, 284, 290, 290, 314, 314, 382, 382, 387, 387, 432, 432, 491, 491, 524, 524, 555, 555, 640, 640, 646, 646, 740, 740, 743, 743, 864, 864, 869, 869]}}, "density_of_states": {"bin_width_cm-1": 50, "percent_of_modes": [1, 9, 13, 14, 11, 10, 2, 6, 2, 5, 6, 0, 1, 5, 4, 3, 4, 3]}, "mean_frequency_cm-1": 350, "mean_frequency_by_element_cm-1": {"Ca": 186, "Cu": 210, "Se": 256, "O": 431}, "debye_temperature_of_the_mean_frequency_K": 671, "widest_gap_cm-1": 71, "branch_groups": [{"branches": 36, "range_cm-1": [0, 326], "kinetic_energy_percent": {"O": 43, "Se": 26, "Ca": 16, "Cu": 15}}, {"branches": 4, "range_cm-1": [366, 407], "kinetic_energy_percent": {"O": 90}}, {"branches": 8, "range_cm-1": [430, 567], "kinetic_energy_percent": {"O": 83}}, {"branches": 8, "range_cm-1": [638, 780], "kinetic_energy_percent": {"O": 85, "Se": 15}}, {"branches": 4, "range_cm-1": [834, 871], "kinetic_energy_percent": {"O": 86, "Se": 14}}], "zero_point_energy_meV_per_atom": 65.0, "vibrational_free_energy_meV_per_atom": {"50 K": 65, "100 K": 63, "200 K": 51, "298 K": 32, "600 K": -62, "1000 K": -243}, "vibrational_entropy_J_per_K_mol_atoms": {"50 K": 1.9, "100 K": 6.4, "200 K": 15.1, "298 K": 22.1, "600 K": 37.0, "1000 K": 49.1}, "isochoric_heat_capacity_J_per_K_mol_atoms": {"50 K": 3.9, "100 K": 9.4, "200 K": 15.7, "298 K": 19.2, "600 K": 23.0, "1000 K": 24.2}, "isochoric_specific_heat_at_298_K_J_per_g_K": 0.536, "mean_on_site_force_constant_N_per_m": {"Ca": 91, "Cu": 229, "Se": 562, "O": 231}, "rms_displacement_along_one_axis_at_298_K_Å": {"Ca": 0.104, "Cu": 0.1, "Se": 0.096, "O": 0.116}, "rms_displacement_along_one_axis_at_0_K_Å": {"Ca": 0.052, "Cu": 0.043, "Se": 0.04, "O": 0.063}, "rms_displacement_by_axis_at_298_K_Å": {"Ca": {"a": 0.116, "b": 0.103, "c": 0.091}, "Cu": {"a": 0.123, "b": 0.08, "c": 0.09}, "Se": {"a": 0.109, "b": 0.086, "c": 0.092}, "O": {"a": 0.136, "b": 0.102, "c": 0.106}}}, "ground_state": {"method": "r²SCAN", "program": "dft", "energy_above_hull_meV_per_atom": 4, "magnetic_order": "antiferromagnetic"}, "notes_on_the_results": {"notes": ["The optical frequencies at Γ are without the shift of the longitudinal modes, which takes none above the highest.", "The zone's boundary is listed only where a wave doubles the cell. The softest mode there has 44% of its kinetic energy on Se, 28% on O, 16% on Cu and 12% on Ca, and moves the atoms mostly along a.", "The forces are those of its calculated antiferromagnetic order at 0 K.", "The remaining notes are on the crystal's structure and ground state.", "Without a U, the gap in r²SCAN of a compound with moments on an open d shell can be several times too narrow."]}, "run_times": {"this_property": ["r²SCAN single point, 288 runs (spin-polarised): from 51 s (40 atoms, 48 k-points) to 3.7 min (80 atoms, 24 k-points) on 16 vCPUs, summing to 9.9 h.", "PBEsol+U single point, 3 runs (40 atoms, spin-polarised): from 12 s (16 k-points) to 32 s (80 k-points) on 16 vCPUs (AMD EPYC), summing to 61 s.", "PBEsol+U search for the lowest filling of the orbitals (40 atoms, 6 k-points, spin-polarised, light settings): 28 s on 4 vCPUs (AMD EPYC).", "PBEsol+U relaxation (40 atoms, 16 k-points, spin-polarised, 6 steps): 18 s on 16 vCPUs (AMD EPYC).", "PBEsol+U single point with band energies, 3 runs (40 atoms, 80 k-points, spin-polarised): from 62 s (bands at 23 k-points) to 1.8 min (bands at 78 k-points) on 16 vCPUs (AMD EPYC), summing to 3.9 min.", "PBEsol+U DFPT permittivity and Born charges with their ground state (40 atoms, 30 k-points, further k-points of its own for the field's response, spin-polarised): 3.9 min on 16 vCPUs (AMD EPYC).", "phonopy, phonon spectrum and thermal properties from given force constants (20 atoms): 11 s on 4 vCPUs (AMD EPYC).", "phonopy, phonon density of states from given force constants (20 atoms): 6 s on 4 vCPUs (AMD EPYC).", "phonopy, phonon dispersion from given force constants (20 atoms): 2 s on 4 vCPUs (AMD EPYC).", "Together these used 162 vCPU-hours."]}}